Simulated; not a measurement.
{"formula": "ZrPd3Si3", "space_group": "Cmcm", "property": "orbital make-up of the electronic states", "method": {"name": "r²SCAN, with Löwdin's projections of the states", "program": "our DFT code", "known_error": "In our tests on 61 crystals, our DFT code and VASP agreed within 0.05 eV on a centre and 1 point on a share nine times in ten, but another choice of orbitals often changes a share by 10 to 60% of itself, and typically moves a centre by 0.1 eV, or by 0.3 for an early metal's d and 0.7 for a metal's p."}, "notes": ["Our DFT code projects the states on free atoms' orbitals, made orthogonal by Löwdin's method, and our own script averages over energy, so counts and shares are approximate.", "A shell's centre is the mean energy of the middle 80% of its filled states, over all its element's atoms, and its marks are the means around their 10% and 90% points. Its count includes its share of the bonds, so a formally empty shell has one too.", "Energies are from the Fermi level, and states are counted down to −12 eV, or −17 for Zr 4d and Si 3p. A shell may have gaps between its marks, so its centre is a mean and needn't be a level. Weight in a distant band can pull a mark far out, and the centre too.", "Densities of states are of both spins, and are converged to about 5%, except beside narrow peaks and in dips. Those at the Fermi level are averaged over about 0.1 eV, so beside a steep edge they take in its tail.", "The rest of the states lies in shells that aren't named, such as most elements' outer s, or in no orbital, as between the atoms. Most metals' empty p shells aren't projected on, so their neighbours' counts and shares take in part of that weight."], "structure": {"cell": {"a": 3.807, "b": 15.622, "c": 7.092}, "sites": [["Zr", "4c", 0, 0.0101, 0.25], ["Pd", "4c", 0, 0.66, 0.25], ["Pd", "8f", 0, 0.1761, 0.5531], ["Si", "4c", 0, 0.262, 0.25], ["Si", "8f", 0, 0.4263, 0.03]], "relaxed_in": "r²SCAN", "starting_structure": "a measured one from the Crystallography Open Database"}, "values": {"filled_shells": {"Zr 4d": {"electrons_per_atom": 3.2, "centre_eV": -2.57, "lower_mark_eV": -7.1, "upper_mark_eV": -0.5}, "Pd 4d": {"electrons_per_atom": 9.3, "centre_eV": -4.21, "lower_mark_eV": -6.3, "upper_mark_eV": -2.2}, "Si 3p": {"electrons_per_atom": 2.8, "centre_eV": -4.31, "lower_mark_eV": -7.7, "upper_mark_eV": -1.1}}, "states_at_the_fermi_level_per_eV_per_atom": 0.26, "mean_states_per_eV_per_atom_in_ranges_from_the_fermi_level": {"−1.5 to 0 eV": 0.41, "−0.3 to 0 eV": 0.28, "0 to 0.3 eV": 0.24, "0 to 1.5 eV": 0.31}, "shares_at_the_fermi_level_percent": {"Si 3p": 33, "Zr 4d": 30, "Pd 4d": 25, "the rest": 11}, "states_at_the_fermi_level_per_eV_per_atom_of_its_element": {"Zr 4d": 0.54, "Pd 4d": 0.15, "Si 3p": 0.2}}, "ground_state": {"method": "r²SCAN", "program": "our DFT code", "energy_above_hull_meV_per_atom": 6, "magnetic_order": "none"}, "notes_on_the_results": {"notes": ["Within 1.5 eV of the Fermi level the density of states, per eV and atom and averaged over about 0.1 eV, is highest (0.58) at −1.35 eV. Within 1.5 eV of the Fermi level it is lowest (0.24) at +0.20 eV."]}, "run_times": {"this_property": ["Our DFT code, r²SCAN single point with density of states (14 atoms, 500 k-points, 3,240-point k-mesh for the density of states): 59 s on 16 vCPUs (AMD EPYC)."]}}